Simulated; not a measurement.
{"formula": "La2Ti4O11", "space_group": "C2/c", "property": "lattice thermal conductivity", "of": {"temperature_K": 600}, "method": {"name": "the phonons' Boltzmann equation with three-phonon, four-phonon and isotope scattering, and wave-like tunnelling between branches, on forces from r²SCAN", "program": "The DFT code, phono3py 4.13 and FourPhonon 1.3, with our own scripts for the force constants", "known_error": "In our test of r²SCAN near 300 K on 7 crystals with such strongly damped phonons, it was typically a factor of 1.4 from the measured value, and mostly too low."}, "notes": ["The crystal is taken as perfectly ordered, and any mixing of its elements on one kind of site, as in a solid solution, would usually lower the conductivity, and greatly if their masses differ widely.", "The conductivity is a mean over directions, for the perfect lattice as it is at 0 K, whether or not that survives to this temperature.", "The force constants were fitted to the forces in 70 randomly displaced supercells, with Born charges found by perturbation theory with r²SCAN.", "The strongest bonds set the cubic forces' share, which says little of a loosely held atom.", "The carriers' medians are weighted by the heat that each mode carries, and that of the free path needn't be the product of the other two. These medians follow whichever modes still carry the heat, so more scattering can raise them.", "Branches are counted from the lowest at each wavevector.", "The phonons' mesh has 162 wavevectors, and a listed mode's share of the heat is that of all its equivalent wavevectors together. The modes nearest Γ also stand for the longer waves that the mesh misses, so their shares, and those of the lowest frequencies, depend on the mesh. The four-phonon rates are sampled at random, so the lifetime and share of a mode that is scattered mostly that way can be far off.", "Tunnelling between branches is in the conductivity, and is left out of the shares of the heat and of the medians.", "An element's sites are numbered in the order in which the structure lists them.", "Wavevectors q are in the reciprocal axes of the conventional cell.", "The remaining notes are on the crystal's structure and ground state.", "In a wide-gap oxide of Ti, V, Nb, Ta, Mo or W, the gap in r²SCAN is typically 0 to 15% below the measured edge of absorption, by our tests."], "caution": "Some of these results are doubtful; see the notes after them.", "values": {"conductivity_W_per_m_K": 1.9, "conductivity_by_axis_W_per_m_K": {"a": 1.5, "b": 2.0, "c": 2.0}, "isotopically_pure_conductivity_W_per_m_K": 1.9, "conductivity_in_100_nm_grains_W_per_m_K": 1.7, "conductivity_by_axis_within_one_100_nm_grain_W_per_m_K": {"a": 1.4, "b": 1.9, "c": 1.9}, "frequency_below_which_heat_is_carried_in_100_nm_grains_cm-1": {"50%": 58, "90%": 336}, "percent_of_heat_by_the_lowest_three_branches_in_100_nm_grains": 60, "lattice_thermal_diffusivity_mm2_per_s": 0.61, "isochoric_heat_capacity_MJ_per_m3_K": 3.02, "heat_carriers": {"median_free_path_nm": 9.2, "median_speed_km_per_s": 3.1, "median_lifetime_ps": 3.0, "percent_of_heat_capacity_that_carries_half_the_heat": 0.34}, "frequency_below_which_heat_is_carried_cm-1": {"50%": 52, "90%": 287}, "percent_of_heat_by_frequency_cm-1": {"0 to 50": 39, "50 to 100": 36, "100 to 150": 7, "150 to 200": 4, "200 to 250": 3, "250 to 300": 2, "300 to 350": 2, "350 to 400": 1, "400 to 450": 1, "450 to 500": 1, "over 500": 5}, "percent_of_heat_by_branch": {"1": 21, "2": 30, "3": 16, "4": 3, "5": 4, "6": 1, "7 to 102": 26}, "modes_that_carry_the_most_heat": [{"branch": 2, "at": "q = (0, 0, 1/3)", "equivalent_wavevectors": 2, "frequency_cm-1": 34, "speed_km_per_s": 3.7, "lifetime_ps": 16, "percent_of_heat": 6.3}, {"branch": 3, "at": "q = (0, 1/9, 0)", "equivalent_wavevectors": 2, "frequency_cm-1": 52, "speed_km_per_s": 6.7, "lifetime_ps": 6.0, "percent_of_heat": 5.6}, {"branch": 3, "at": "q = (1/3, 0, 0)", "equivalent_wavevectors": 2, "frequency_cm-1": 52, "speed_km_per_s": 5.9, "lifetime_ps": 6.2, "percent_of_heat": 5.3}, {"branch": 2, "at": "q = (1/3, 1/9, 0)", "equivalent_wavevectors": 4, "frequency_cm-1": 41, "speed_km_per_s": 3.3, "lifetime_ps": 8.3, "percent_of_heat": 3.7}, {"branch": 1, "at": "q = (0, 1/9, 1/3)", "equivalent_wavevectors": 4, "frequency_cm-1": 41, "speed_km_per_s": 3.3, "lifetime_ps": 7.1, "percent_of_heat": 3.4}, {"branch": 2, "at": "q = (0, 1/9, 1/3)", "equivalent_wavevectors": 4, "frequency_cm-1": 44, "speed_km_per_s": 3.4, "lifetime_ps": 6.4, "percent_of_heat": 3.3}, {"branch": 2, "at": "q = (0, 1/9, 0)", "equivalent_wavevectors": 2, "frequency_cm-1": 26, "speed_km_per_s": 3.5, "lifetime_ps": 12, "percent_of_heat": 3.2}, {"branch": 2, "at": "q = (1/3, 1/9, −1/3)", "equivalent_wavevectors": 4, "frequency_cm-1": 46, "speed_km_per_s": 3.5, "lifetime_ps": 5.2, "percent_of_heat": 2.7}], "heat_capacity_weighted_anharmonic_linewidth_percent_of_frequency": 7.6, "cubic_forces_at_classical_thermal_displacements_percent_of_harmonic": 20, "four_phonon_percent_of_heat_carrying_phonons_scattering": 16, "tunnelling_percent_of_conductivity": 52}, "structure": {"cell": {"a": 13.886, "b": 5.088, "c": 12.91, "beta": 109.36}, "sites": [["La", "8f", 0.1979, 0.0058, 0.0965], ["Ti", "8f", 0.0299, 0.4535, 0.9029], ["Ti", "8f", 0.1071, 0.0488, 0.3114], ["O", "4e", 0, 0.3391, 0.25], ["O", "8f", 0.0428, 0.1478, 0.6696], ["O", "8f", 0.0673, 0.3546, 0.0556], ["O", "8f", 0.1352, 0.2721, 0.438], ["O", "8f", 0.155, 0.2368, 0.9042], ["O", "8f", 0.2161, 0.1476, 0.2808]], "relaxed_in": "r²SCAN", "starting_structure": "a guess, made by putting other elements into another crystal's structure, and relaxing or resizing it with learned potentials"}, "ground_state": {"method": "r²SCAN", "program": "dft", "energy_above_hull_meV_per_atom": 0, "magnetic_order": "none"}, "notes_on_the_results": {"notes": ["The conductivity would be 9% higher without four-phonon scattering, and unchanged in the relaxation-time approximation.", "Our own correction for the longest sound waves, which phono3py's mesh samples poorly, gives 10% of the conductivity.", "The grains' walls are taken to scatter every phonon. The conductivity in grains includes 0.96 W/(m K) of tunnelling, which was calculated again with the walls' scattering added to the modes' widths. The values by axis within one grain include tunnelling.", "Tunnelling isn't calculated again for the mean values without four-phonon scattering and with one isotope of each element, but is held at 0.96 W/(m K).", "By the fitted force constants, the lowest optical mode at Γ is 66 cm⁻¹, moving the atoms mostly along b, with 66% of its kinetic energy on La, 18% on Ti and 16% on O; and the lowest mode of the waves that double the cell, at q = (0, 0, 1/2), is 45 cm⁻¹, moving the atoms mostly along b, with 52% of its kinetic energy on La, 26% on Ti (13% on Ti2 and 12% on Ti1) and 23% on O. A mode can be low because its atoms are heavy, so these shares needn't show which atom is held most loosely.", "At 600 K its phonons are strongly damped. Heat then also shifts their frequencies, which is left out, and can change the value by a third or more.", "A separate calculation of its harmonic spectrum, by frozen waves, found no imaginary mode at its own wavevectors."]}, "run_times": {"this_property": ["Drawing of randomly displaced supercells: 4 s on 4 vCPUs (Intel Xeon).", "r²SCAN single point, 74 runs: from 7 s (102 atoms, 2 k-points) to 85 s (170 atoms, 6 k-points) on 16 vCPUs, summing to 31 min.", "r²SCAN DFPT permittivity and Born charges with their ground state (34 atoms, 30 k-points, further k-points of its own for the field's response): 37 s on 16 vCPUs (AMD EPYC).", "phono3py and FourPhonon, phonon Boltzmann transport with three-phonon scattering and randomly sampled four-phonon processes, after a fit of force constants to given forces (34 atoms, 162 three-phonon q-points): 13 min on 16 vCPUs (AMD EPYC).", "Together these used 12 vCPU-hours."]}}